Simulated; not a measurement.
{"kind": "a ferroelectric domain wall's energy and its barrier to moving", "material": "ZnO", "phase": "wurtzite (P6₃mc), whose non-polar parent has flat hexagonal layers. That phase is assumed, and needn't be the stable one, nor switch in practice", "condition": "a bulk crystal strained across its polar axis, by +5% in both directions, with c relaxed, as in a film", "wall": "180° wall on (21-30), an IDB* with a kink every 2½ cells, whose step moves those kinks", "method": "Plane-wave PAW DFT at 0 K, with no applied field and no zero-point energy, in our DFT code, whose builds are named with the runs below. The main method is r²SCAN+rVV10, on whose forces the structures were relaxed. The periodic cell has 108 sites and two walls, and is 30 Å long. Its first two vectors are the single domain's, and its third was free, under that domain's own stress, so that the energies are enthalpies. The two domains were joined at a plane and relaxed, from 3 starts. The learned potential PET-MAD then relaxed 15 shaken or shifted copies of one wall, and DFT tried 1 of the other forms that it found. The step is a climbing elastic band of 7 images, on which one wall moves by 1.11 Å to its next like place, everywhere at once. PET-MAD relaxed 4 starting paths, and DFT 1 of them, with steps that the potential proposed. All that was done again in r²SCAN and PBEsol, each from its own relaxed crystal. The values in LDA and HSE06 are single points on the main method's structures, stretched to each one's own lattice, which tend to agree better than separate relaxations would. Our DFT code's energies are on a 4×2×1 k-mesh through Γ, where the relaxations had it shifted, at a cutoff of 540 eV (510 in HSE06). Its search for lower electronic states was on for each of those points, which were closed shells, without spin. A real wall moves far more easily, by small nuclei and with the help of heat.", "numerical_checks": "In a few early wurtzites and PbTiO₃, VASP's wall energies and barriers on the same structures lay within 3% of these. In 19 walls a search three times as wide changed no energy by over 0.1%, and lowered no barrier by over 3.4 mJ/m² (7%). In short cells of 17 wurtzites and PbTiO₃ the RPA's wall energies lay 3 to 14% over r²SCAN's, and its barriers within 9%. In AgI, CuI and CuBr its energies were 25 to 290% higher, and its barriers up to 41%. In nine fluorites its energies lay within 3%, but for the Pbca wall's, which were about 10 mJ/m² (35 to 71%) lower, and its barriers were up to 54% higher. In longer cells GaN's values moved by under 1%, and the energy and barrier of PbTiO₃'s 90° wall by 1.5 and 11%.", "series": ["The 180° wall on (21-30), an IDB* with a kink every 2½ cells, whose step moves those kinks, in bulk ZnO that is strained across its polar axis, changing the biaxial strain"], "lab_check": "No measured barrier or binding energy was found, nor any directly measured wall energy, so those are unchecked. The main method met five of six marks on walls' structure and gap, which were set beforehand. At GaN's (10-10) wall one domain's Ga layers lie 7.5 pm along c from the other's N layers, against a measured 8 ± 1 (7% less), and the wall expands by 4.7 pm, against 0 ± 4, which is the miss (1.7% of the planes' spacing; Labat et al., doi:10.1021/acsnano.5b03857). That plane is lower than (11-20), as is seen. The gap there is unchanged within 0.4%, where luminescence suggests a fall of 0.55% (arXiv:1607.04036). That met its mark only barely, so small changes of a gap shouldn't be trusted. In GaN with 31% Sc, the steps between facing columns are 2% larger for the metals, and 15% smaller for N, than those imaged in a film that its authors modelled at that share (arXiv:2312.08645).", "wall_energy_mJ_per_m2": {"r²SCAN+rVV10": 127.7, "r²SCAN": 122.6, "PBEsol": 120.7, "LDA": 137.1, "HSE06": 117.1}, "barrier_to_one_step_mJ_per_m2": {"r²SCAN+rVV10": 30.5, "r²SCAN": 33.9, "PBEsol": 35.0, "LDA": 36.3, "HSE06": 37.0}, "agreement": "The methods agree on the sign of the wall's energy, and span 15% of the largest value. The methods agree on the sign of the barrier, and span 18% of the largest value.", "frame": "The wall lies in the xy plane, with the domain A above it and B below, and a step moves it upwards, so that B grows. From the non-polar parent, A's cations are shifted against its anions towards +x, and B's towards −x, and at a 90° wall both towards +z as well. A row is a line of atoms along x.", "in_r²SCAN+rVV10": {"single_domain": {"lattice_Å": {"a": 3.387, "c": 4.867}, "tensile_stress_GPa": {"a": 9.1, "c": 0.0}, "change_of_polarisation_as_the_wall_passes_by_Berry_phases_µC_per_cm2": 122.4}, "expansion_across_the_wall_pm": 4, "offset_of_A's_cation_lattice_from_B's_along_x_and_y_pm": [49, 0], "rows_across_the_wall": {"columns": "element, height above the wall (Å), shift along x (Å) from the middle of its three anions in the basal plane and the two along c", "rows": ["Zn -7.0 -0.426", "Zn -6.3 -0.426", "Zn -5.9 -0.426", "Zn -5.2 -0.426", "Zn -4.8 -0.427", "Zn -4.1 -0.426", "Zn -3.7 -0.427", "Zn -3.0 -0.417", "Zn -2.6 -0.417", "Zn -1.8 -0.408", "Zn -1.5 -0.311", "Zn -0.7 -0.301", "Zn -0.4 -0.299", "Zn 0.4 0.299", "Zn 0.7 0.301", "Zn 1.5 0.311", "Zn 1.8 0.408", "Zn 2.6 0.417", "Zn 3.0 0.417", "Zn 3.7 0.427", "Zn 4.1 0.426", "Zn 4.8 0.427", "Zn 5.2 0.426", "Zn 5.9 0.426", "Zn 6.3 0.426", "Zn 7.0 0.426", "Zn 7.4 0.426"]}, "bonds_and_charges": {"about": "An ion's neighbours are the counter-ions within 1.27 times the mean of its three shortest bonds.", "in_a_domain": {"Zn": {"ions_by_number_of_neighbours": {"4": 2}, "shortest_mean_longest_bond_Å": [2.001, 2.003, 2.007], "least_and_most_Bader_charge": [1.29, 1.29]}, "O": {"least_and_most_Bader_charge": [-1.29, -1.29]}}, "within_2.9_Å_of_the_wall": {"Zn": {"ions_by_number_of_neighbours": {"4": 10}, "shortest_mean_longest_bond_Å": [1.98, 2.009, 2.076], "least_and_most_Bader_charge": [1.29, 1.29]}, "O": {"least_and_most_Bader_charge": [-1.3, -1.29]}}, "the_same_at_the_top_of_the_step": {"Zn": {"ions_by_number_of_neighbours": {"4": 10}, "shortest_mean_longest_bond_Å": [1.973, 2.014, 2.248], "least_and_most_Bader_charge": [1.29, 1.3]}, "O": {"least_and_most_Bader_charge": [-1.3, -1.29]}}}, "step": {"wall's_area_in_the_cell_Å2": 43.6, "images'_energies_meV": [0, 19, 65, 81, 83, 82, 67, 18, 0], "share_of_the_step's_dipole_by_formal_charges": [0.0, 0.12, 0.27, 0.38, 0.47, 0.58, 0.72, 0.89, 1.0], "furthest_move": "Zn, by 0.40 Å", "order": "The cell's 2 moving rows go one after another.", "field_that_would_tilt_every_image_below_the_start_to_first_order_MV_per_cm": 6.5}}, "in_r²SCAN": {"lattice_Å": {"a": 3.398, "c": 4.9}, "tensile_stress_GPa": {"a": 9.3, "c": 0.0}, "change_of_polarisation_as_the_wall_passes_by_Berry_phases_µC_per_cm2": 125.0}, "in_PBEsol": {"lattice_Å": {"a": 3.391, "c": 4.91}, "tensile_stress_GPa": {"a": 9.2, "c": 0.0}, "change_of_polarisation_as_the_wall_passes_by_Berry_phases_µC_per_cm2": 127.5}, "band_edges": {"about": "On the k-mesh, with the potentials lined up in the middles of the domains.", "r²SCAN+rVV10": {"gap_of_a_single_domain_eV": 1.251, "gap_of_the_cell_with_walls_eV": 1.248, "shifts_of_its_valence_and_conduction_edges_eV": [0.01, 0.0]}, "HSE06": {"gap_of_a_single_domain_eV": 2.492, "gap_of_the_cell_with_walls_eV": 2.49, "shifts_of_its_valence_and_conduction_edges_eV": [0.01, 0.0]}}, "structure_in_r²SCAN+rVV10": {"about": "The atoms within 5.5 Å of the plane where the domains were joined, in Å.", "cell": [[4.867, 0.0, 0.0], [0.0, 8.962, 0.0], [-0.001, 3.202, 30.023]], "atoms": ["Zn -0.323 -0.001 -5.193", "O 2.536 -0.001 -5.195", "Zn 2.110 1.919 -4.829", "O 0.103 1.921 -4.825", "Zn -0.323 5.762 -4.087", "O 2.536 5.758 -4.087", "Zn 2.109 7.678 -3.719", "O 0.103 7.681 -3.715", "Zn -0.319 2.559 -2.974", "O 2.536 2.560 -2.980", "Zn 2.114 4.479 -2.605", "O 0.103 4.481 -2.608", "Zn -0.315 8.324 -1.862", "O 2.535 8.319 -1.870", "Zn 2.147 1.275 -1.514", "O 0.079 1.280 -1.501", "Zn -0.282 5.136 -0.768", "O 2.510 5.123 -0.761", "Zn 2.153 7.035 -0.396", "O 0.077 7.046 -0.386", "Zn 0.120 1.926 0.398", "O 2.197 1.916 0.387", "Zn 2.555 3.825 0.769", "O -0.237 3.839 0.763", "Zn 0.126 7.687 1.515", "O 2.194 7.682 1.503", "Zn 2.588 0.637 1.864", "O -0.262 0.643 1.872", "Zn 0.159 4.482 2.606", "O 2.171 4.480 2.609", "Zn 2.592 6.402 2.976", "O -0.263 6.401 2.982", "Zn 0.164 1.283 3.721", "O 2.171 1.281 3.717", "Zn 2.597 3.200 4.088", "O -0.263 3.203 4.088", "Zn 0.163 7.042 4.830", "O 2.170 7.041 4.827", "Zn 2.596 8.962 5.195", "O -0.263 8.963 5.197"]}, "run_times": ["r²SCAN+rVV10 relaxation of the unit cell in our DFT code, with starts or steps proposed by the learned potential PET-MAD, and its Berry phases, 2 runs (4 atoms): 22 to 25 s each on 8 vCPUs (AMD EPYC).", "r²SCAN+rVV10 relaxations and elastic bands of a clean wall in our DFT code, with starts or steps proposed by the learned potential PET-MAD (108 atoms): 1,159 s on 8 vCPUs (AMD EPYC).", "r²SCAN+rVV10 single points in our DFT code, with a search for lower electronic states (108 atoms): 140 s on 8 vCPUs (AMD EPYC).", "LDA relaxation of the unit cell in our DFT code, with starts or steps proposed by the learned potential PET-MAD, and its Berry phases, 2 runs (4 atoms): 22 to 50 s each on 8 vCPUs (AMD EPYC).", "LDA single points in our DFT code, with a search for lower electronic states (108 atoms): 96 s on 8 vCPUs (AMD EPYC).", "HSE06 relaxation of the unit cell in our DFT code, with starts or steps proposed by the learned potential PET-MAD, 2 runs (4 atoms): 25 to 33 s each on 8 vCPUs (AMD EPYC).", "HSE06 single points in our DFT code, with a search for lower electronic states (108 atoms): 43 s on one H200.", "r²SCAN relaxation of the unit cell in our DFT code, with starts or steps proposed by the learned potential PET-MAD, and its Berry phases, 2 runs (4 atoms): 23 s each on 8 vCPUs (AMD EPYC).", "r²SCAN relaxations and elastic bands of a clean wall in our DFT code, with starts or steps proposed by the learned potential PET-MAD (108 atoms): 931 s on 8 vCPUs (AMD EPYC).", "r²SCAN single points in our DFT code, with a search for lower electronic states (108 atoms): 100 s on 8 vCPUs (AMD EPYC).", "PBEsol relaxation of the unit cell in our DFT code, with starts or steps proposed by the learned potential PET-MAD, and its Berry phases, 2 runs (4 atoms): 19 to 27 s each on 8 vCPUs (AMD EPYC).", "PBEsol relaxations and elastic bands of a clean wall in our DFT code, with starts or steps proposed by the learned potential PET-MAD (108 atoms): 792 s on 8 vCPUs (AMD EPYC).", "PBEsol single points in our DFT code, with a search for lower electronic states (108 atoms): 85 s on 8 vCPUs (AMD EPYC)."]}